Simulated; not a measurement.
{"formula": "Sm2MnTiO6", "space_group": "P2_1/c", "property": "electronic permittivity and Born charges", "method": {"name": "HSE06 perturbation theory, with the ions held, on the structure from r²SCAN+U (U = 1.7 eV on Mn and 1.4 eV on Ti), in its magnetic order and averaged over that order's domains", "program": "our DFT code", "known_error": "In our tests of HSE06 on 15 magnetic insulators, beside four in which it gave no value or didn't finish, the electronic permittivity was typically 6% from the measured one, and no crystal's mean error was much over 10%, except in two compounds of Eu, whose values were 20 and 51% too high, but no tested crystal had 4f in the core."}, "notes": ["The indices and the reflectance, at normal incidence, hold well below the gap and above the vibrations, and the polarisability is by Clausius and Mossotti's relation. A single permittivity is a mean over directions, and the single index and the reflectance follow from the mean electronic permittivity. The principal indices are listed lowest first, and the birefringence is their spread.", "Tensors have x along a and y in the plane of a and b, and a Born tensor is that of the atom at its site's listed position, with a row for each direction of the field. An element's sites are numbered in the structure's order.", "The structure's stability wasn't tested in HSE06.", "The remaining notes are on the crystal's structure and ground state.", "Sm is calculated as trivalent, with its 4f electrons held in the core, so their moment and levels are left out. Its PAW file is pslibrary's, regenerated with an added f projector that was set by agreement with VASP.", "Sm's empty 4f level may really lie below the conduction band, and narrow the gap.", "In our tests on oxides of divalent Mn or Ni, the gap in r²SCAN with a U was mostly too narrow, by up to 1.8 eV.", "r²SCAN+U can choose the wrong magnetic order, or give one to a crystal that really has none."], "structure": {"cell": {"a": 5.429, "b": 5.737, "c": 9.486, "beta": 124.56}, "sites": [["Sm", "4e", 0.2307, 0.0645, 0.7482], ["Mn", "2a", 0, 0, 0], ["Ti", "2d", 0.5, 0, 0.5], ["O", "4e", 0.1539, 0.1846, 0.447], ["O", "4e", 0.2577, 0.7108, 0.4389], ["O", "4e", 0.3722, 0.0416, 0.2617]], "relaxed_in": "r²SCAN+U (U = 1.7 eV on Mn and 1.4 eV on Ti)", "starting_structure": "a measured one from the Crystallography Open Database"}, "values": {"electronic_permittivity": 4.71, "refractive_index": 2.17, "principal_refractive_indices": [2.138, 2.18, 2.19], "birefringence": 0.051, "reflectance_below_the_gap": 0.136, "electronic_polarisability_Å3_per_formula_unit": 16.1, "electronic_permittivity_tensor": [[4.74, 0, 0.05], [0, 4.79, 0], [0.05, 0, 4.59]], "born_charges_e": [{"site": "Sm", "mean": 3.96, "tensor": [[4.13, 0.26, 0.14], [0.15, 4.05, 0.06], [-0.07, 0.24, 3.7]]}, {"site": "Mn", "mean": 2.6, "tensor": [[2.52, 0.18, -0.2], [-0.1, 2.71, 0.07], [0.19, 0.1, 2.56]]}, {"site": "Ti", "mean": 5.48, "tensor": [[5.48, 0.16, 0.04], [0.28, 5.52, -0.2], [0.23, -0.05, 5.44]]}, {"site": "O1", "mean": -2.64, "tensor": [[-3.08, 0.53, -0.19], [0.51, -2.66, 0.08], [-0.25, 0.02, -2.19]]}, {"site": "O2", "mean": -2.67, "tensor": [[-2.48, -0.56, -0.31], [-0.56, -3.36, -0.47], [-0.29, -0.48, -2.18]]}, {"site": "O3", "mean": -2.68, "tensor": [[-2.57, 0.33, 0.43], [0.37, -2.14, 0.24], [0.41, 0.23, -3.33]]}]}, "ground_state": {"method": "r²SCAN+U", "program": "our DFT code", "energy_above_hull_meV_per_atom": 0, "magnetic_order_without_4f_moments": "antiferromagnetic"}, "run_times": {"this_property": ["Our DFT code, HSE06 single point (40 atoms, 12 k-points, spin-polarised): 11 min on 16 vCPUs (AMD EPYC).", "Our DFT code, HSE06 DFPT permittivity and Born charges with their ground state (40 atoms, 12 k-points, spin-polarised): 34 min on 32 vCPUs (AMD EPYC).", "Together these used 21 vCPU-hours."]}}